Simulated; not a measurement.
{"material": "amorphous Hf₀.₈Ba₀.₂O₁.₈ on 4H-SiC", "family": "amorphous insulators on GaN and silicon carbide", "design": {"channel": "4H-SiC", "host": "Hf", "guest": "Ba", "share": 0.2, "nitrogen": 0}, "what": "one cell of amorphous Hf₀.₈Ba₀.₂O₁.₈", "formula": "Ba7Hf28O63", "method": "Quenched from the melt with the learned potential PET-MAD, which also gave the vibrations, and relaxed with its cell in r²SCAN (our DFT code). The gap with vibrations is from one snapshot, so its difference from the gap at rest is noisy. A gap is at Γ. It passes over one filled level for every 20 anions, and up to as many empty ones that are spread over fewer than ten atoms. The optical permittivity is from r²SCAN in VASP.", "check_against_measurements": {"summary": "Barriers for holes were compared with 18 photoemission values from three groups, mostly of simple oxides on GaN. A change of insulator within one group's values was 0.63 eV off, against 1.03 eV for predicting no change, but among the metal oxides alone it was hardly better than predicting no change. Barriers for electrons failed the same check (1.6 eV off, no better than no change), and oxynitrides, the interface's own dipole and the other properties are unchecked.", "properties": {"barrier for holes": {"bar": "missed, with an error in a change of 0.63 eV, where 0.5 was allowed and predicting no change gives 1.03", "least_change_taken_as_resolved": "0.65 eV"}}, "failed": {"barrier for electrons": "an error in a change of 1.63 eV, against a bar of 0.50 and 1.60 for predicting no change"}}, "known_limit": "Against 12 measured cases on GaN and SiC, ten of this method's conduction edges were within about 0.8 eV, as often high as low. MgO's was about 3 eV too low, and that of an oxide of Al and Ti 1.5 eV too high. So a change in the barrier for electrons between insulators was no better than predicting none.", "caveats": ["By our own rule, a cell is partly crystallised if its cations' strongest Bragg peak is over half a perfect crystal's. Glassy ones have 0.15 to 0.4 of it, and some lie between.", "The hybrid's gaps of these glasses can miss those of real films by about 2 eV either way. Silica's is 9.9 eV against a measured 8.9 (Afanas'ev and Stesmans, 2000), and MgO's barriers on GaN are 2.3 eV for holes and 0.1 for electrons, against a measured 1.2 and 2.8 (Supardan and colleagues, 2019)."], "quench_ps": 13.8, "partly_crystallised": false, "density_g_cm3": 8.014, "optical_permittivity_zz": 3.775, "gap_ev": {"r2scan": 4.387, "hse06": 5.397, "dielectric_dependent_pbe0": 6.284, "dielectric_dependent_pbe0_with_vibrations": 6.06}, "cations": {"Ba": {"anions_around": 6.571, "median_bond_angstrom": 2.745}, "Hf": {"anions_around": 6.25, "median_bond_angstrom": 2.105}}, "largest_force_left_ev_angstrom": 0.044, "structure_from_learned_potential": {"lattice_angstrom": [[11.311, 0.0, 0.0], [0.0, 11.311, 0.0], [0.0, 0.0, 11.311]], "sites_fractional": [["Ba", 0.8087, 0.8604, 0.4348], ["O", 0.7376, 0.1287, 0.7676], ["O", 0.7535, 0.7895, 0.7074], ["O", 0.2412, 0.0345, 0.3349], ["Hf", 0.8879, 0.1092, 0.8642], ["Hf", 0.6007, 0.3926, 0.021], ["Hf", 0.331, 0.0487, 0.4964], ["Hf", 0.1304, 0.5209, 0.9294], ["O", 0.627, 0.9569, 0.602], ["O", 0.3949, 0.9903, 0.6631], ["O", 0.56, 0.393, 0.1892], ["Hf", 0.2653, 0.4638, 0.2496], ["O", 0.5687, 0.8452, 0.8754], ["O", 0.165, 0.3333, 0.9448], ["O", 0.9236, 0.112, 0.0386], ["Hf", 0.3061, 0.2885, 0.0463], ["Hf", 0.8476, 0.4355, 0.8624], ["O", 0.0909, 0.62, 0.5941], ["Ba", 0.1437, 0.2681, 0.7295], ["Hf", 0.5502, 0.0708, 0.0367], ["O", 0.4179, 0.1913, 0.4407], ["O", 0.4085, 0.8924, 0.4378], ["O", 0.2027, 0.887, 0.1386], ["O", 0.6965, 0.9804, 0.0838], ["Hf", 0.6936, 0.629, 0.6349], ["Ba", 0.0718, 0.1901, 0.3693], ["O", 0.6643, 0.2099, 0.0594], ["O", 0.973, 0.4612, 0.0155], ["Hf", 0.2057, 0.4937, 0.5154], ["Ba", 0.213, 0.7807, 0.3426], ["Ba", 0.5535, 0.5778, 0.3372], ["O", 0.1789, 0.1591, 0.0952], ["O", 0.9907, 0.8514, 0.9978], ["O", 0.3092, 0.5985, 0.6174], ["Hf", 0.4897, 0.8466, 0.5808], ["Hf", 0.2854, 0.0365, 0.1626], ["O", 0.3564, 0.4553, 0.4046], ["Hf", 0.9493, 0.5072, 0.6223], ["O", 0.1935, 0.8579, 0.5657], ["O", 0.731, 0.5141, 0.9975], ["Hf", 0.0628, 0.9779, 0.6224], ["O", 0.8728, 0.9931, 0.2427], ["O", 0.0469, 0.3931, 0.5265], ["O", 0.1795, 0.106, 0.5632], ["O", 0.0326, 0.4675, 0.7855], ["Hf", 0.4341, 0.5492, 0.7521], ["Hf", 0.5652, 0.2339, 0.793], ["O", 0.8562, 0.7496, 0.2293], ["O", 0.3515, 0.6229, 0.2266], ["O", 0.3445, 0.2932, 0.2199], ["O", 0.8251, 0.5882, 0.5204], ["O", 0.5423, 0.6895, 0.0991], ["Hf", 0.4586, 0.3533, 0.5512], ["O", 0.6098, 0.7299, 0.5145], ["Hf", 0.5194, 0.2487, 0.2961], ["Hf", 0.9048, 0.7688, 0.8274], ["O", 0.4618, 0.0924, 0.1899], ["O", 0.0011, 0.8255, 0.6897], ["O", 0.1472, 0.5526, 0.3525], ["O", 0.5384, 0.061, 0.8489], ["O", 0.931, 0.2799, 0.8952], ["O", 0.4448, 0.3704, 0.7498], ["O", 0.3736, 0.0144, 0.9971], ["O", 0.9447, 0.0277, 0.5087], ["O", 0.0779, 0.6885, 0.8521], ["Hf", 0.8508, 0.8695, 0.1079], ["O", 0.397, 0.7667, 0.718], ["Hf", 0.6343, 0.6756, 0.9539], ["Ba", 0.9409, 0.5358, 0.2311], ["O", 0.4942, 0.524, 0.9504], ["Hf", 0.3772, 0.6297, 0.05], ["O", 0.834, 0.3853, 0.6843], ["Hf", 0.0196, 0.2806, 0.0628], ["O", 0.5629, 0.2254, 0.6231], ["O", 0.2814, 0.3503, 0.5839], ["O", 0.349, 0.7811, 0.9664], ["Hf", 0.3938, 0.912, 0.8406], ["O", 0.2121, 0.8816, 0.8198], ["O", 0.4638, 0.2578, 0.9662], ["Hf", 0.6778, 0.9475, 0.7701], ["O", 0.8352, 0.9388, 0.8542], ["O", 0.8448, 0.5997, 0.7722], ["O", 0.7893, 0.749, 0.9785], ["O", 0.0236, 0.0803, 0.7625], ["O", 0.6815, 0.3451, 0.8611], ["O", 0.2833, 0.5727, 0.85], ["O", 0.5937, 0.6248, 0.7852], ["Ba", 0.7604, 0.2166, 0.5324], ["O", 0.9007, 0.2746, 0.2028], ["O", 0.5845, 0.3559, 0.4208], ["Hf", 0.7907, 0.1348, 0.1765], ["O", 0.543, 0.5141, 0.5961], ["O", 0.6754, 0.1596, 0.3086], ["Hf", 0.1953, 0.7333, 0.6945], ["O", 0.3014, 0.4622, 0.0662], ["O", 0.1177, 0.3701, 0.1921], ["Hf", 0.1615, 0.8064, 0.9822], ["O", 0.1691, 0.6463, 0.0614]]}, "structure_after_r2scan": {"lattice_angstrom": [[11.219, 0.146, -0.322], [0.146, 11.427, 0.076], [-0.322, 0.076, 11.272]], "sites_fractional": [["Ba", 0.8158, 0.8471, 0.4743], ["O", 0.7356, 0.1319, 0.7647], ["O", 0.7375, 0.7876, 0.7202], ["O", 0.2451, 0.0384, 0.3299], ["Hf", 0.8928, 0.1078, 0.8634], ["Hf", 0.6064, 0.3933, 0.0222], ["Hf", 0.3395, 0.0509, 0.4927], ["Hf", 0.1318, 0.5212, 0.926], ["O", 0.6228, 0.9529, 0.5957], ["O", 0.3996, 0.9801, 0.668], ["O", 0.5818, 0.3915, 0.1918], ["Hf", 0.2625, 0.4703, 0.245], ["O", 0.5674, 0.8458, 0.8774], ["O", 0.1649, 0.3343, 0.9405], ["O", 0.9322, 0.117, 0.0372], ["Hf", 0.3109, 0.2924, 0.0481], ["Hf", 0.8422, 0.4413, 0.862], ["O", 0.0874, 0.6156, 0.5929], ["Ba", 0.1502, 0.2651, 0.7269], ["Hf", 0.5527, 0.0707, 0.0379], ["O", 0.4236, 0.1892, 0.4338], ["O", 0.4007, 0.8872, 0.442], ["O", 0.2113, 0.8864, 0.1325], ["O", 0.7024, 0.9814, 0.0962], ["Hf", 0.6936, 0.6091, 0.6468], ["Ba", 0.0633, 0.1777, 0.3729], ["O", 0.6676, 0.2071, 0.0528], ["O", 0.9758, 0.463, 0.0071], ["Hf", 0.1961, 0.4906, 0.5068], ["Ba", 0.1967, 0.7849, 0.3395], ["Ba", 0.5571, 0.5742, 0.3454], ["O", 0.1884, 0.1624, 0.0908], ["O", 0.993, 0.8537, 0.9984], ["O", 0.3085, 0.588, 0.6088], ["Hf", 0.4894, 0.8355, 0.5848], ["Hf", 0.2912, 0.0339, 0.1592], ["O", 0.3525, 0.4588, 0.4061], ["Hf", 0.9473, 0.5119, 0.6187], ["O", 0.178, 0.8407, 0.5659], ["O", 0.7353, 0.5131, 0.0033], ["Hf", 0.0707, 0.9726, 0.6342], ["O", 0.9, 0.0031, 0.2412], ["O", 0.0296, 0.3955, 0.5214], ["O", 0.1897, 0.0942, 0.566], ["O", 0.0264, 0.4622, 0.7799], ["Hf", 0.4348, 0.5442, 0.7524], ["Hf", 0.565, 0.2348, 0.7958], ["O", 0.8842, 0.7571, 0.2416], ["O", 0.3546, 0.6223, 0.2268], ["O", 0.3606, 0.3123, 0.2185], ["O", 0.8245, 0.6138, 0.5248], ["O", 0.55, 0.6822, 0.1027], ["Hf", 0.4506, 0.3519, 0.5481], ["O", 0.6009, 0.7162, 0.523], ["Hf", 0.5294, 0.2504, 0.2962], ["Hf", 0.8986, 0.7747, 0.8298], ["O", 0.4634, 0.1007, 0.187], ["O", 0.9703, 0.8388, 0.6843], ["O", 0.1395, 0.5553, 0.343], ["O", 0.5414, 0.0645, 0.8528], ["O", 0.9242, 0.281, 0.8847], ["O", 0.4334, 0.3668, 0.745], ["O", 0.3778, 0.0076, 0.9945], ["O", 0.9493, 0.0359, 0.5183], ["O", 0.0755, 0.6915, 0.8449], ["Hf", 0.8631, 0.8733, 0.1178], ["O", 0.3929, 0.7558, 0.7186], ["Hf", 0.639, 0.6799, 0.958], ["Ba", 0.9273, 0.5341, 0.2171], ["O", 0.49, 0.5208, 0.951], ["Hf", 0.3814, 0.6281, 0.0527], ["O", 0.7964, 0.429, 0.6741], ["Hf", 0.0234, 0.2815, 0.0569], ["O", 0.5554, 0.2222, 0.6261], ["O", 0.269, 0.3383, 0.5646], ["O", 0.3489, 0.7748, 0.9615], ["Hf", 0.3912, 0.9065, 0.8394], ["O", 0.2055, 0.8805, 0.8093], ["O", 0.4621, 0.2605, 0.9656], ["Hf", 0.67, 0.9524, 0.7697], ["O", 0.8269, 0.9437, 0.8623], ["O", 0.8456, 0.6076, 0.7872], ["O", 0.7927, 0.7513, 0.9917], ["O", 0.0313, 0.0808, 0.7706], ["O", 0.6791, 0.3502, 0.8607], ["O", 0.2737, 0.5718, 0.8331], ["O", 0.5945, 0.6192, 0.7924], ["Ba", 0.7578, 0.2175, 0.5402], ["O", 0.9035, 0.2807, 0.1918], ["O", 0.5835, 0.354, 0.4273], ["Hf", 0.8003, 0.1379, 0.1755], ["O", 0.5414, 0.5053, 0.6032], ["O", 0.6918, 0.1654, 0.3095], ["Hf", 0.1998, 0.7175, 0.6961], ["O", 0.2952, 0.4674, 0.058], ["O", 0.1231, 0.3685, 0.1867], ["Hf", 0.1619, 0.807, 0.9764], ["O", 0.1716, 0.6487, 0.0557]]}, "run_times": ["r²SCAN and HSE06 on the channel's crystal in our DFT code (8 atoms): 8 s on 16 vCPUs (Intel Xeon).", "melt, quench and vibrations of the glass with PET-MAD, 6 runs (98 atoms): 853 to 956 s each on 4 vCPUs (Intel Xeon).", "r²SCAN relaxation of the glass in our DFT code, 6 runs (98 atoms): 169 to 1,075 s each on 16 vCPUs (AMD EPYC, Intel Xeon).", "levels of the glass in our DFT code, once with HSE06 and twice with dielectric-dependent PBE0, 6 runs (98 atoms): 490 to 875 s each on 16 vCPUs (AMD EPYC, Intel Xeon).", "melt and quench of the insulator on the channel with PET-MAD, 10 runs (278 atoms): 714 to 2,203 s each on 16 vCPUs (AMD EPYC, Intel Xeon).", "r²SCAN relaxation of the stack in our DFT code, 10 runs (374 atoms): 234 to 487 s each on 16 vCPUs (AMD EPYC, Intel Xeon)."]}